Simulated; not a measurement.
{"formula": "TiCuZn11", "space_group": "C2/m", "property": "orbital make-up of the electronic states", "method": {"name": "r²SCAN, with Löwdin's projections of the states", "program": "our DFT code", "known_error": "In our tests on 61 crystals, our DFT code and VASP agreed within 0.05 eV on a centre and 1 point on a share nine times in ten, but another choice of orbitals often changes a share by 10 to 60% of itself, and typically moves a centre by 0.1 eV, or by 0.3 for an early metal's d and 0.7 for a metal's p."}, "notes": ["Our DFT code projects the states on free atoms' orbitals, made orthogonal by Löwdin's method, and our own script averages over energy, so counts and shares are approximate.", "A shell's centre is the mean energy of the middle 80% of its filled states, over all its element's atoms, and its marks are the means around their 10% and 90% points. Its count includes its share of the bonds, so a formally empty shell has one too.", "In our tests against measurement (in arXiv:1505.05245 and arXiv:2007.11150), r²SCAN put the d states of Zn and Cd 1.6 to 3.2 eV too high.", "Energies are from the Fermi level, and states are counted down to −12 eV, or −17 for Ti 3d and Zn 3d. A shell may have gaps between its marks, so its centre is a mean and needn't be a level. Weight in a distant band can pull a mark far out, and the centre too.", "Densities of states are of both spins, and are converged to about 5%, except beside narrow peaks and in dips. Those at the Fermi level are averaged over about 0.1 eV, so beside a steep edge they take in its tail.", "The remaining notes are on the crystal's structure and ground state.", "r²SCAN can give a metal moments that are too large, or that the real one lacks, and can choose the wrong order."], "caution": "Some of these results are doubtful; see the notes after them.", "structure": {"cell": {"a": 5.02, "b": 12.102, "c": 6.539, "beta": 112.59}, "sites": [["Ti", "2a", 0, 0, 0], ["Cu", "2d", 0, 0.5, 0.5], ["Zn", "2c", 0, 0, 0.5], ["Zn", "4e", 0.25, 0.25, 0], ["Zn", "8j", 0.1014, 0.3958, 0.2116], ["Zn", "8j", 0.1834, 0.1716, 0.3509]], "relaxed_in": "r²SCAN", "starting_structure": "a calculated one from the Alexandria database"}, "values": {"filled_shells": {"Ti 3d": {"electrons_per_atom": 3.3, "centre_eV": -1.16, "lower_mark_eV": -4.3, "upper_mark_eV": -0.2}, "Cu 3d": {"electrons_per_atom": 9.8, "centre_eV": -3.65, "lower_mark_eV": -4.7, "upper_mark_eV": -2.7}, "Zn 3d": {"electrons_per_atom": 10.0, "centre_eV": -7.85, "lower_mark_eV": -8.6, "upper_mark_eV": -7.2}}, "states_at_the_fermi_level_per_eV_per_atom": 0.23, "mean_states_per_eV_per_atom_in_ranges_from_the_fermi_level": {"−1.5 to 0 eV": 0.37, "−0.3 to 0 eV": 0.29, "0 to 0.3 eV": 0.2, "0 to 1.5 eV": 0.29}, "shares_at_the_fermi_level_percent": {"Ti 3d": 38, "Zn 3d": 2, "Cu 3d": 2, "the rest": 58}, "states_at_the_fermi_level_per_eV_per_atom_of_its_element": {"Ti 3d": 1.17, "Cu 3d": 0.054, "Zn 3d": 0.006}}, "ground_state": {"method": "r²SCAN", "program": "our DFT code", "energy_above_hull_meV_per_atom": 22, "magnetic_order": "antiferromagnetic"}, "notes_on_the_results": {"notes": ["Within 1.5 eV of the Fermi level the density of states, per eV and atom and averaged over about 0.1 eV, is highest (0.44) at +1.25 eV. Within 1.5 eV of the Fermi level it is lowest (0.20) at +0.15 eV.", "The rest of the states lies in shells that aren't named, such as most elements' outer s, or in no orbital, as between the atoms. At the Fermi level it is so large that the named shells are a poor description. Most metals' empty p shells aren't projected on, so their neighbours' counts and shares take in part of that weight."]}, "run_times": {"this_property": ["Our DFT code, r²SCAN single point with density of states (26 atoms, 192 k-points, 1,176-point k-mesh for the density of states, spin-polarised): 3.1 min on 16 vCPUs (AMD EPYC)."]}}